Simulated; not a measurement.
{"formula": "YWGe3", "space_group": "P6_3/mmc", "property": "core-level shift in X-ray photoemission", "of": {"line": "W 4f", "reference": "tungsten, in space group 229"}, "method": {"name": "r²SCAN without spin–orbit coupling, with a core electron lifted to the Fermi level on one atom in a supercell of 60 atoms, and the valence electrons relaxed (ΔSCF). Our own script subtracts the reference crystal's result", "program": "VASP 6.6.1", "known_error": "In our tests on 43 lines of metals it missed the measured shifts by 0.3 eV on average, and Pd's and Pt's in intermetallics were about 0.6 too high."}, "notes": ["A positive shift is a higher binding energy than the reference's. The initial-state part is from the level's depth in the ground state, and the screening part is positive where the hole is screened less well than in the reference. Satellites, vibrations and surfaces are left out.", "The level's depth is from the crystal's own cell, and the screening part from two runs of the supercell with the same settings, with the hole and without. There the hole's atom is a species of its own, and the others may have softer PAW files.", "The reference was calculated at its measured structure."], "structure": {"cell": {"a": 6.229, "c": 5.626}, "sites": [["Y", "2c", "1/3", "2/3", 0.25], ["W", "2a", 0, 0, 0], ["Ge", "6h", 0.7997, 0.5994, 0.25]], "relaxed_in": "r²SCAN", "starting_structure": "a guess, made by putting other elements into a known structure and scaling its cell"}, "values": {"binding_energy_from_the_fermi_level_eV": 31.32, "binding_energy_shift_eV": -0.08, "initial_state_part_eV": 0.27, "screening_part_eV": -0.35, "counted_from": "the Fermi level", "reference_counted_from": "the Fermi level"}, "ground_state": {"method": "r²SCAN", "program": "our DFT code", "energy_above_hull_meV_per_atom": 181, "magnetic_order": "none"}, "run_times": {"this_property": ["VASP, r²SCAN ground state with its core levels, 2 runs: 26 s (1 atom, 24×24×24 k-mesh) and 2.0 min (10 atoms, 576 k-points) on 16 vCPUs (AMD EPYC).", "VASP, r²SCAN ΔSCF core-level binding energy from a ground state and a core-hole run, 2 runs: 5.2 min (27 atoms, 4×4×4 k-mesh) and 9.4 min (60 atoms, 3×3×3 k-mesh) on 16 vCPUs.", "Together these used 4.6 vCPU-hours.", "Its runs, timed or not, include those on its reference."]}}